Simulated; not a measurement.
{"formula": "LaIr2", "space_group": "Fd-3m", "property": "thermal expansion", "method": {"name": "the quasi-harmonic approximation to first order (Grüneisen's relation), by finite displacements in r²SCAN", "program": "The DFT code for the forces and stresses, with our own scripts for the phonons and their sums", "known_error": "In our test of r²SCAN on 24 metals, mostly elements, the mean coefficient near 300 K was typically 10% from the measured one, and nine in ten were within 27%."}, "notes": ["The phonons are frozen waves at 3 special wavevectors, in supercells of up to 24 atoms, with the crystal pulled and pushed by up to 0.8%.", "The modes and the stiffness are kept as at 0 K, so above 300 K a real crystal's coefficient usually rises further than these do.", "The full quasi-harmonic approximation, which lets the crystal soften as it swells, is no surer than the first order. Here the full approximation takes each frequency as a straight line in the strain. In our test on seven cubic crystals, a fifth to a third of its rise over the first-order value came from that simplification.", "In our test, a finer set of wavevectors typically moved the Grüneisen parameter of a group of modes by under 0.1, but by up to 0.4, and its mean frequency by up to 6%.", "The listed modes are at the volume of 0 K, and their Grüneisen parameters are for pressure from all sides. A single mode's is less sure than a group's, above all at a low frequency.", "Left out are defects, melting and other changes of phase, and any anharmonicity beyond the modes' shift with strain.", "A mean coefficient is over the directions, and at one temperature unless a range is named. The bulk moduli are Reuss's bound. Those at 0 and 300 K are the static lattice's at those temperatures' volumes, so they have only the softening that comes from swelling. The modes are grouped by frequency, and their Grüneisen parameters are weighted by heat capacity. Those, the thermal pressures and any compliances are at the volume of 0 K with zero-point motion, and the mean coefficient is the thermal pressure over three times the modulus there.", "Wavevectors q are in the reciprocal axes of the conventional cell.", "The values leave out spin–orbit coupling."], "caution": "The crystal's structure or ground state is in some doubt; see the notes after the results.", "structure": {"origin_choice": 2, "cell": {"a": 7.702}, "sites": [["La", "8a", 0.125, 0.125, 0.125], ["Ir", "16d", 0.5, 0.5, 0.5]], "relaxed_in": "r²SCAN", "starting_structure": "a measured one from the Crystallography Open Database"}, "values": {"mean_linear_expansion_at_300_K_1e-6_per_K": 8.6, "mean_linear_expansion_by_temperature_1e-6_per_K": {"100 K": 7.1, "200 K": 8.3, "300 K": 8.6, "400 K": 8.7, "500 K": 8.8, "700 K": 8.9, "1000 K": 9.0, "1300 K": 9.1}, "mean_linear_expansion_from_300_to_1000_K_1e-6_per_K": 8.8, "fully_quasi_harmonic_expansion_at_300_K_1e-6_per_K": 9.1, "electrons_part_of_expansion_1e-6_per_K": 0.1, "mean_gruneisen_parameter_at_300_K": 2.2, "mean_frequency_by_third_of_the_modes_cm-1": {"lowest": 67, "middle": 100, "highest": 149}, "gruneisen_parameter_by_third_of_the_modes": {"lowest": 2.0, "middle": 2.2, "highest": 2.4}, "part_of_mean_expansion_by_third_of_the_modes_1e-6_per_K": {"lowest": 2.6, "middle": 2.8, "highest": 3.0}, "thermal_pressure_at_300_K_MPa_per_K": 4.7, "zero_point_swelling_percent_of_volume": 0.2, "volume_at_300_K_Å3_per_atom": 19.19, "density_at_300_K_g_per_cm3": 15.09, "static_bulk_modulus_GPa": 186, "bulk_modulus_at_0_K_GPa": 184, "bulk_modulus_at_300_K_GPa": 180, "heat_capacity_at_constant_pressure_at_300_K_J_per_K_mol_atoms": 25.2, "specific_heat_at_300_K_J_per_g_K": 0.144, "electrons_part_of_heat_capacity_J_per_K_mol_atoms": 0.4, "calculated_wavevectors": [{"at": "q = (1/2, 0, 0)", "percent_of_zone": 25.0, "modes_as_cm-1_and_gruneisen_parameter": [[41, 2.1], [41, 2.1], [68, 0.9], [68, 0.9], [77, 3.5], [79, 0.6], [79, 2.2], [86, 3.7], [96, 2.0], [96, 2.0], [105, 2.1], [125, 2.4], [125, 2.4], [126, 2.0], [145, 3.1], [151, 2.3], [151, 2.3], [185, 3.0]]}, {"at": "q = (1/2, 1/2, 0)", "percent_of_zone": 50.0, "modes_as_cm-1_and_gruneisen_parameter": [[46, 2.1], [58, 2.4], [69, 3.4], [73, 1.4], [75, 2.8], [76, 1.0], [82, 0.9], [95, 2.2], [98, 2.6], [101, 2.4], [102, 2.0], [127, 2.1], [135, 3.0], [138, 1.9], [138, 1.8], [145, 2.4], [158, 2.5], [180, 2.96]]}, {"at": "W", "percent_of_zone": 25.0, "modes_as_cm-1_and_gruneisen_parameter": [[68, 3.1], [68, 3.1], [78, 1.5], [78, 1.5], [79, 1.4], [79, 1.4], [86, 2.3], [86, 2.3], [95, 2.0], [95, 2.0], [120, 2.5], [120, 2.5], [140, 2.5], [140, 2.5], [142, 1.8], [142, 1.8], [169, 2.8], [169, 2.8]]}]}, "measured": ["Measured: volume 18.92 Å³/atom (diffraction)."], "ground_state": {"method": "r²SCAN", "program": "dft", "energy_above_hull_meV_per_atom": 0, "magnetic_order": "none"}, "notes_on_the_results": {"notes": ["The wavevectors were chosen by the learned potentials PET-MAD and PET-OMat, which give 11.6 and 8.4 × 10⁻⁶/K for the mean coefficient at 300 K, on structures that the potentials relaxed and DFT didn't. In our tests such a set typically missed a denser one's mean coefficient by 1%, and one time in ten by 4%.", "No mode at these wavevectors has a negative Grüneisen parameter.", "In DFT the crystal has no imaginary mode at the wavevectors that were calculated for these numbers, near the volume that zero-point motion gives it. The electrons are smeared by 0.25 eV, which can hide an instability that comes from states near the Fermi level. The crystal is stable throughout the zone in the learned potentials PET-MAD and PET-OMat, on structures that the potentials relaxed and DFT didn't.", "A separate calculation of its harmonic spectrum, by frozen waves, found no imaginary mode at its own wavevectors.", "The remaining notes are on the crystal's structure and ground state.", "Spin–orbit coupling takes the ground state's density of states at the Fermi level from 0.31 to 0.56 per eV per atom. So large a change may come from a sharp peak, and is then unreliable."]}, "run_times": {"this_property": ["The learned potential PET-MAD, relaxation, and quasi-harmonic phonons in supercells (6-atom unit cell): 66 s on 4 vCPUs (Intel Xeon).", "The learned potential PET-OMat, relaxation, and quasi-harmonic phonons in supercells (6-atom unit cell): 45 s on 4 vCPUs (Intel Xeon).", "r²SCAN single point, 6 runs (6 atoms, 9×9×9 k-mesh): 8 to 13 s each on 4 vCPUs, summing to 64 s.", "r²SCAN single point, 14 runs (24 atoms): from 26 s (60 k-points) to 50 s (72 k-points) on 16 vCPUs (AMD EPYC), summing to 8.7 min.", "Together these used 2.5 vCPU-hours."]}}